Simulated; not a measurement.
{"formula": "Pt6Cu5", "space_group": "P1", "property": "electric field gradients and quadrupole couplings", "method": {"name": "r²SCAN", "program": "dft", "known_error": "These runs use's own PAW data, which differ from the ground state's."}, "notes": ["The gradients are for atoms at rest. Vzz is the tensor's principal value of largest size. A coupling is the size of eQVzz/h, for the isotope's tabulated quadrupole moment Q (Stone, IAEA, INDC(NDS)-0833, 2021). A site's number counts its element's sites in the structure's order.", "Spin–orbit coupling is left out, which can move the gradients at and beside Pt. In our tests it moved some heavy elements' by next to nothing, and Bi's in Bi₂Se₃ by over half."], "caution": "Some of these results are doubtful; see the notes after them.", "values": {"sites": {"Pt1": {"Vzz_1e21_V_per_m2": 2.93, "asymmetry": 0.7, "Vzz_axis": "at 29° to its shortest bond (to Cu)"}, "Pt2": {"Vzz_1e21_V_per_m2": 3.82, "asymmetry": 0.54, "Vzz_axis": "at 80° to its shortest bond (to Cu)"}, "Pt3": {"Vzz_1e21_V_per_m2": 3.81, "asymmetry": 0.68, "Vzz_axis": "at 40° to its shortest bond (to Cu)"}, "Pt4": {"Vzz_1e21_V_per_m2": -3.38, "asymmetry": 0.82, "Vzz_axis": "at 86° to its shortest bond (to Cu)"}, "Pt5": {"Vzz_1e21_V_per_m2": 2.3, "asymmetry": 0.18, "Vzz_axis": "at 67° to its shortest bond (to Cu)"}, "Pt6": {"Vzz_1e21_V_per_m2": 2.79, "asymmetry": 0.82, "Vzz_axis": "at 76° to its shortest bond (to Pt)"}, "Cu1": {"Vzz_1e21_V_per_m2": 1.48, "asymmetry": 0.9, "isotope": "63Cu", "quadrupole_coupling_size_MHz": 7.86, "highest_NQR_line_MHz": 4.43}, "Cu2": {"Vzz_1e21_V_per_m2": 1.1, "asymmetry": 0.69, "isotope": "63Cu", "quadrupole_coupling_size_MHz": 5.85, "highest_NQR_line_MHz": 3.15}, "Cu3": {"Vzz_1e21_V_per_m2": 0.64, "asymmetry": 0.82, "isotope": "63Cu", "quadrupole_coupling_size_MHz": 3.43, "highest_NQR_line_MHz": 1.89}, "Cu4": {"Vzz_1e21_V_per_m2": 1.32, "asymmetry": 0.64, "isotope": "63Cu", "quadrupole_coupling_size_MHz": 7.03, "highest_NQR_line_MHz": 3.75}, "Cu5": {"Vzz_1e21_V_per_m2": 0.71, "asymmetry": 0.94, "isotope": "63Cu", "quadrupole_coupling_size_MHz": 3.78, "highest_NQR_line_MHz": 2.15}}}, "structure": {"cell": {"a": 4.68, "b": 5.99, "c": 6.001, "alpha": 107.31, "beta": 104.99, "gamma": 97.41}, "sites": [["Pt", "1a", 0, 0, 0], ["Pt", "1a", 0.0843, 0.7954, 0.3612], ["Pt", "1a", 0.1761, 0.6105, 0.7334], ["Pt", "1a", 0.3632, 0.2575, 0.4631], ["Pt", "1a", 0.5455, 0.8969, 0.1826], ["Pt", "1a", 0.6341, 0.7097, 0.55], ["Cu", "1a", 0.2731, 0.436, 0.0898], ["Cu", "1a", 0.4564, 0.0853, 0.826], ["Cu", "1a", 0.7248, 0.5207, 0.9138], ["Cu", "1a", 0.8108, 0.3481, 0.2701], ["Cu", "1a", 0.9049, 0.1694, 0.6433]], "relaxed_in": "r²SCAN", "starting_structure": "a calculated one from the Alexandria database"}, "ground_state": {"method": "r²SCAN", "program": "dft", "energy_above_hull_meV_per_atom": 46, "magnetic_order": "none"}, "notes_on_the_results": {"notes": ["At Pt1, a coarser mesh of k-points changes the gradient by 6%.", "At Pt5, a coarser mesh of k-points changes the gradient by 5%.", "At Pt6, a coarser mesh of k-points changes the gradient by 6%.", "By Löwdin's projections in the DFT code, Pt2's d orbitals hold 9.04 electrons, and dxy + dx²−y² − (dxz + dyz)/2 − dz² is +0.02, with z along the axis of Vzz; Pt3's d orbitals hold 9.09 electrons, and dxy + dx²−y² − (dxz + dyz)/2 − dz² is −0.04, with z along the axis of Vzz; Pt4's d orbitals hold 9.10 electrons, and dxy + dx²−y² − (dxz + dyz)/2 − dz² is +0.16, with z along the axis of Vzz. These counts move charge from anions to cations, so they compare only between sites with like neighbours, and to about 0.03 electron. A positive imbalance makes Vzz more positive, but uneven p orbitals, which aren't counted, often outweigh it.", "The gradient at Pt1, Pt2, Pt3, Pt4, Pt5 and Pt6 is what is left of large parts that cancel.", "At Cu1, Cu2, Cu3, Cu4 and Cu5, a coarser mesh of k-points may change the gradient by up to a quarter, or by 0.04 × 10²¹ V/m² where it is small.", "We haven't compared a gradient at Pt1, Pt2, Pt3, Pt4, Pt5 and Pt6 with measurement, so the known error doesn't cover it.", "Where the asymmetry is near 1, Vzz's sign and axis say little."]}, "run_times": {"this_property": ["r²SCAN single point with electric field gradients (11 atoms, 1,386 k-points): 3.0 min on 16 vCPUs (Intel Xeon).", "r²SCAN single point with electric field gradients on a coarser k-mesh as a check (11 atoms, 616 k-points): 33 s on 16 vCPUs (Intel Xeon).", "r²SCAN single point (11 atoms, 616 k-points): 73 s on 16 vCPUs (AMD EPYC).", "Together these used 75 vCPU-minutes."]}}